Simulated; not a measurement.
{"material": "amorphous Ga₂Ge₂O₇ on 4H-SiC", "family": "amorphous insulators on GaN and silicon carbide", "design": {"channel": "4H-SiC", "host": "Ge", "guest": "Ga", "share": 0.5, "nitrogen": 0}, "what": "one cell of amorphous Ga₂Ge₂O₇", "formula": "Ga22Ge22O77", "method": "Quenched from the melt with the learned potential PET-MAD, which also gave the vibrations, and relaxed with its cell in r²SCAN (our DFT code). The gap with vibrations is from one snapshot, so its difference from the gap at rest is noisy. A gap is at Γ. It passes over one filled level for every 20 anions, and up to as many empty ones that are spread over fewer than ten atoms. The optical permittivity is from r²SCAN in VASP.", "check_against_measurements": {"summary": "Barriers for holes were compared with 18 photoemission values from three groups, mostly of simple oxides on GaN. A change of insulator within one group's values was 0.63 eV off, against 1.03 eV for predicting no change, but among the metal oxides alone it was hardly better than predicting no change. Barriers for electrons failed the same check (1.6 eV off, no better than no change), and oxynitrides, the interface's own dipole and the other properties are unchecked.", "properties": {"barrier for holes": {"bar": "missed, with an error in a change of 0.63 eV, where 0.5 was allowed and predicting no change gives 1.03", "least_change_taken_as_resolved": "0.65 eV"}}, "failed": {"barrier for electrons": "an error in a change of 1.63 eV, against a bar of 0.50 and 1.60 for predicting no change"}}, "known_limit": "Against 12 measured cases on GaN and SiC, ten of this method's conduction edges were within about 0.8 eV, as often high as low. MgO's was about 3 eV too low, and that of an oxide of Al and Ti 1.5 eV too high. So a change in the barrier for electrons between insulators was no better than predicting none.", "caveats": ["By our own rule, a cell is partly crystallised if its cations' strongest Bragg peak is over half a perfect crystal's. Glassy ones have 0.15 to 0.4 of it, and some lie between.", "The hybrid's gaps of these glasses can miss those of real films by about 2 eV either way. Silica's is 9.9 eV against a measured 8.9 (Afanas'ev and Stesmans, 2000), and MgO's barriers on GaN are 2.3 eV for holes and 0.1 for electrons, against a measured 1.2 and 2.8 (Supardan and colleagues, 2019)."], "quench_ps": 14.7, "partly_crystallised": false, "density_g_cm3": 4.122, "optical_permittivity_zz": 2.869, "gap_ev": {"r2scan": 3.101, "hse06": 4.289, "dielectric_dependent_pbe0": 6.06, "dielectric_dependent_pbe0_with_vibrations": 5.795}, "cations": {"Ga": {"anions_around": 4.455, "median_bond_angstrom": 1.894}, "Ge": {"anions_around": 4.045, "median_bond_angstrom": 1.748}}, "largest_force_left_ev_angstrom": 0.031, "structure_from_learned_potential": {"lattice_angstrom": [[12.144, 0.0, 0.0], [0.0, 12.144, 0.0], [0.0, 0.0, 12.144]], "sites_fractional": [["O", 0.0758, 0.7856, 0.7311], ["Ga", 0.3704, 0.0766, 0.7645], ["O", 0.4224, 0.2186, 0.058], ["O", 0.9422, 0.616, 0.9166], ["Ga", 0.0848, 0.3863, 0.7084], ["O", 0.7989, 0.3813, 0.2404], ["Ga", 0.7923, 0.1555, 0.7018], ["O", 0.9162, 0.4784, 0.1034], ["O", 0.9435, 0.4023, 0.7587], ["Ga", 0.4816, 0.8355, 0.1445], ["O", 0.1727, 0.9139, 0.1049], ["O", 0.6373, 0.7119, 0.4017], ["O", 0.7237, 0.1406, 0.8342], ["O", 0.7425, 0.5178, 0.7516], ["O", 0.314, 0.5104, 0.1627], ["O", 0.1436, 0.0069, 0.7188], ["O", 0.0012, 0.6342, 0.5744], ["O", 0.8063, 0.2775, 0.0133], ["Ge", 0.4053, 0.1301, 0.4045], ["Ge", 0.397, 0.2924, 0.5982], ["O", 0.5046, 0.8814, 0.2829], ["O", 0.5638, 0.9142, 0.5088], ["O", 0.1186, 0.1172, 0.5319], ["O", 0.1674, 0.4959, 0.7672], ["O", 0.3393, 0.2328, 0.4793], ["Ga", 0.6748, 0.2297, 0.9601], ["Ge", 0.1237, 0.8938, 0.8126], ["O", 0.0958, 0.43, 0.5479], ["Ga", 0.2886, 0.2453, 0.9806], ["Ga", 0.8662, 0.3499, 0.3921], ["O", 0.0262, 0.929, 0.9134], ["Ge", 0.9619, 0.7458, 0.2063], ["O", 0.0241, 0.7741, 0.3331], ["Ga", 0.7802, 0.5467, 0.222], ["Ge", 0.6226, 0.629, 0.037], ["O", 0.4535, 0.5785, 0.3443], ["O", 0.6907, 0.6703, 0.9095], ["Ge", 0.3707, 0.4771, 0.2885], ["O", 0.1503, 0.8771, 0.4981], ["Ge", 0.0414, 0.9421, 0.0576], ["O", 0.4735, 0.5924, 0.5531], ["O", 0.3939, 0.1433, 0.2621], ["O", 0.4905, 0.0207, 0.838], ["Ge", 0.353, 0.6743, 0.5593], ["O", 0.8465, 0.7276, 0.728], ["Ge", 0.0844, 0.1818, 0.1585], ["O", 0.4845, 0.7608, 0.8903], ["Ga", 0.2866, 0.8714, 0.0207], ["O", 0.416, 0.9492, 0.0605], ["Ga", 0.5903, 0.5681, 0.6647], ["Ge", 0.6135, 0.7725, 0.826], ["O", 0.5467, 0.1426, 0.4365], ["O", 0.3156, 0.1151, 0.9073], ["O", 0.922, 0.0971, 0.6864], ["O", 0.7143, 0.9445, 0.369], ["Ge", 0.2351, 0.4633, 0.5054], ["Ga", 0.639, 0.0213, 0.8687], ["O", 0.9277, 0.8462, 0.544], ["O", 0.6961, 0.1205, 0.5854], ["O", 0.4002, 0.2132, 0.7144], ["O", 0.8379, 0.681, 0.2337], ["O", 0.5271, 0.3449, 0.5729], ["O", 0.3005, 0.6083, 0.9231], ["Ga", 0.822, 0.6256, 0.8326], ["Ge", 0.8233, 0.4187, 0.6855], ["O", 0.6157, 0.2464, 0.1917], ["O", 0.7447, 0.3003, 0.6678], ["O", 0.2381, 0.605, 0.5055], ["Ge", 0.981, 0.5171, 0.5012], ["O", 0.1212, 0.4795, 0.9995], ["O", 0.4854, 0.5327, 0.7818], ["Ga", 0.6541, 0.0363, 0.4701], ["Ge", 0.0068, 0.563, 0.0302], ["Ga", 0.4165, 0.9135, 0.5319], ["O", 0.3268, 0.7109, 0.6943], ["O", 0.6928, 0.8882, 0.8433], ["O", 0.5796, 0.3299, 0.9098], ["O", 0.5976, 0.7464, 0.1111], ["O", 0.0509, 0.6618, 0.1252], ["O", 0.7178, 0.3041, 0.4166], ["O", 0.661, 0.5257, 0.5373], ["Ga", 0.2102, 0.9953, 0.5633], ["Ge", 0.2195, 0.4892, 0.8964], ["O", 0.9443, 0.2306, 0.4342], ["Ga", 0.647, 0.264, 0.5444], ["Ge", 0.0216, 0.8747, 0.4364], ["O", 0.1813, 0.2497, 0.08], ["O", 0.8699, 0.4346, 0.5485], ["O", 0.2635, 0.4237, 0.3702], ["Ge", 0.8735, 0.3406, 0.1179], ["O", 0.0128, 0.0798, 0.0878], ["O", 0.6021, 0.7164, 0.6972], ["O", 0.6074, 0.0953, 0.0037], ["O", 0.1295, 0.1531, 0.2938], ["O", 0.7054, 0.53, 0.0913], ["O", 0.9491, 0.4822, 0.3666], ["O", 0.4972, 0.5524, 0.0116], ["O", 0.3089, 0.4059, 0.6131], ["Ga", 0.3999, 0.664, 0.8113], ["Ga", 0.3626, 0.6114, 0.0671], ["Ga", 0.4844, 0.4364, 0.9004], ["Ge", 0.473, 0.2389, 0.1912], ["O", 0.3418, 0.9798, 0.6489], ["O", 0.3354, 0.0108, 0.4425], ["O", 0.978, 0.275, 0.188], ["O", 0.4665, 0.366, 0.2683], ["O", 0.1337, 0.251, 0.7355], ["O", 0.6576, 0.5093, 0.3174], ["O", 0.3762, 0.785, 0.4762], ["Ga", 0.0614, 0.1345, 0.6842], ["Ga", 0.4532, 0.0749, 0.9845], ["O", 0.9792, 0.0017, 0.3812], ["O", 0.9411, 0.8642, 0.126], ["Ga", 0.6459, 0.3579, 0.2906], ["Ge", 0.6068, 0.8469, 0.3764], ["Ge", 0.0401, 0.1299, 0.4063], ["Ge", 0.5781, 0.5819, 0.4298], ["O", 0.3258, 0.386, 0.9214], ["Ge", 0.9608, 0.7543, 0.6495], ["O", 0.3548, 0.7551, 0.1021], ["O", 0.2496, 0.8622, 0.8755]]}, "structure_after_r2scan": {"lattice_angstrom": [[12.076, -0.09, -0.102], [-0.09, 12.341, 0.024], [-0.102, 0.024, 11.797]], "sites_fractional": [["O", 0.0792, 0.7951, 0.7247], ["Ga", 0.3458, 0.048, 0.764], ["O", 0.4175, 0.2221, 0.0445], ["O", 0.9426, 0.6197, 0.9211], ["Ga", 0.0789, 0.3946, 0.7135], ["O", 0.8003, 0.3764, 0.243], ["Ga", 0.8022, 0.1592, 0.7121], ["O", 0.925, 0.4814, 0.1163], ["O", 0.9386, 0.4188, 0.7598], ["Ga", 0.4866, 0.838, 0.1454], ["O", 0.171, 0.9133, 0.1074], ["O", 0.6378, 0.7017, 0.4112], ["O", 0.7254, 0.1441, 0.8423], ["O", 0.7359, 0.5182, 0.7562], ["O", 0.3129, 0.5075, 0.1544], ["O", 0.1592, 0.0218, 0.7288], ["O", 0.0057, 0.6408, 0.5692], ["O", 0.8098, 0.2891, 0.0067], ["Ge", 0.4243, 0.1217, 0.3922], ["Ge", 0.382, 0.2669, 0.5872], ["O", 0.5119, 0.8792, 0.289], ["O", 0.5613, 0.903, 0.5172], ["O", 0.1237, 0.1364, 0.5364], ["O", 0.1707, 0.503, 0.7622], ["O", 0.3663, 0.2404, 0.4413], ["Ga", 0.6725, 0.2332, 0.9704], ["Ge", 0.127, 0.9011, 0.8092], ["O", 0.0873, 0.4325, 0.545], ["Ga", 0.2798, 0.2453, 0.9662], ["Ga", 0.8547, 0.353, 0.4004], ["O", 0.0263, 0.9335, 0.9073], ["Ge", 0.9638, 0.7542, 0.2057], ["O", 0.0303, 0.7977, 0.3297], ["Ga", 0.8004, 0.5461, 0.2342], ["Ge", 0.6318, 0.6313, 0.0461], ["O", 0.4541, 0.5635, 0.3397], ["O", 0.6949, 0.6776, 0.9144], ["Ge", 0.3665, 0.4654, 0.2827], ["O", 0.1481, 0.9063, 0.4972], ["Ge", 0.0407, 0.9453, 0.0554], ["O", 0.4715, 0.5911, 0.5525], ["O", 0.4246, 0.1257, 0.245], ["O", 0.4851, 0.0335, 0.8305], ["Ge", 0.3503, 0.6689, 0.5516], ["O", 0.8475, 0.7238, 0.7238], ["Ge", 0.0856, 0.1838, 0.1575], ["O", 0.4847, 0.7622, 0.8906], ["Ga", 0.2866, 0.8711, 0.0259], ["O", 0.4185, 0.9491, 0.0595], ["Ga", 0.5877, 0.5662, 0.6712], ["Ge", 0.6143, 0.7755, 0.8271], ["O", 0.5625, 0.1278, 0.4414], ["O", 0.3057, 0.112, 0.9039], ["O", 0.934, 0.1073, 0.6948], ["O", 0.7248, 0.9266, 0.3865], ["Ge", 0.2294, 0.4539, 0.5006], ["Ga", 0.6344, 0.0277, 0.8684], ["O", 0.9245, 0.8502, 0.5409], ["O", 0.706, 0.1114, 0.5961], ["O", 0.3233, 0.1554, 0.6545], ["O", 0.8425, 0.6864, 0.2387], ["O", 0.519, 0.2945, 0.6211], ["O", 0.3031, 0.6105, 0.9251], ["Ga", 0.821, 0.6262, 0.8344], ["Ge", 0.8146, 0.422, 0.6852], ["O", 0.6206, 0.2614, 0.1691], ["O", 0.7494, 0.2973, 0.6658], ["O", 0.2376, 0.5928, 0.4981], ["Ge", 0.9765, 0.5249, 0.4978], ["O", 0.1205, 0.4829, 0.9998], ["O", 0.4826, 0.5337, 0.7864], ["Ga", 0.6641, 0.0187, 0.4861], ["Ge", 0.011, 0.5674, 0.0365], ["Ga", 0.4101, 0.8995, 0.5252], ["O", 0.3234, 0.7057, 0.6892], ["O", 0.6858, 0.8959, 0.8408], ["O", 0.5804, 0.333, 0.9112], ["O", 0.6, 0.7463, 0.1186], ["O", 0.0554, 0.6684, 0.1309], ["O", 0.7049, 0.3042, 0.4195], ["O", 0.6472, 0.5043, 0.5447], ["Ga", 0.2242, 0.0191, 0.5597], ["Ge", 0.2213, 0.4925, 0.8971], ["O", 0.946, 0.2458, 0.4414], ["Ga", 0.6396, 0.2457, 0.5482], ["Ge", 0.0183, 0.8944, 0.4364], ["O", 0.1842, 0.251, 0.0792], ["O", 0.8619, 0.4449, 0.5452], ["O", 0.2541, 0.4155, 0.3611], ["Ge", 0.878, 0.3448, 0.1191], ["O", 0.0145, 0.0808, 0.0857], ["O", 0.6037, 0.7135, 0.6973], ["O", 0.6019, 0.0984, 0.0076], ["O", 0.1298, 0.1567, 0.298], ["O", 0.7189, 0.5357, 0.0975], ["O", 0.9347, 0.4926, 0.36], ["O", 0.5041, 0.554, 0.0199], ["O", 0.302, 0.3836, 0.6048], ["Ga", 0.4005, 0.6642, 0.8098], ["Ga", 0.3705, 0.6156, 0.0713], ["Ga", 0.4858, 0.4379, 0.907], ["Ge", 0.4784, 0.2393, 0.1768], ["O", 0.3356, 0.9447, 0.6492], ["O", 0.344, 0.0146, 0.442], ["O", 0.9807, 0.2745, 0.1876], ["O", 0.4652, 0.3588, 0.2612], ["O", 0.1283, 0.2662, 0.7619], ["O", 0.6644, 0.5088, 0.3193], ["O", 0.3699, 0.7752, 0.4599], ["Ga", 0.0747, 0.1463, 0.6944], ["Ga", 0.4469, 0.0772, 0.9818], ["O", 0.9659, 0.0201, 0.39], ["O", 0.9367, 0.8652, 0.1163], ["Ga", 0.6454, 0.3629, 0.2837], ["Ge", 0.6111, 0.8356, 0.3864], ["Ge", 0.0366, 0.1435, 0.4115], ["Ge", 0.577, 0.5722, 0.4308], ["O", 0.3244, 0.3877, 0.9172], ["Ge", 0.9611, 0.7572, 0.6453], ["O", 0.3571, 0.7563, 0.107], ["O", 0.2549, 0.8721, 0.8738]]}, "run_times": ["r²SCAN and HSE06 on the channel's crystal in our DFT code (8 atoms): 8 s on 16 vCPUs (Intel Xeon).", "melt, quench and vibrations of the glass with PET-MAD, 6 runs (121 atoms): 2,580 to 3,208 s each on 4 vCPUs (AMD EPYC).", "r²SCAN relaxation of the glass in our DFT code, 6 runs (121 atoms): 182 to 1,149 s each on 16 vCPUs (AMD EPYC, Intel Xeon).", "levels of the glass in our DFT code, once with HSE06 and twice with dielectric-dependent PBE0, 6 runs (121 atoms): 630 to 1,525 s each on 16 vCPUs (AMD EPYC, Intel Xeon).", "melt and quench of the insulator on the channel with PET-MAD, 10 runs (290 atoms): 1,014 to 2,062 s each on 16 vCPUs (AMD EPYC, Intel Xeon).", "r²SCAN relaxation of the stack in our DFT code, 10 runs (386 atoms): 185 to 809 s each on 16 vCPUs (Intel Xeon)."]}